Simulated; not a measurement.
{"formula": "CsMgAlF6", "space_group": "Imma", "property": "effective masses", "method": {"name": "r²SCAN without spin–orbit coupling or phonons, as the bare bands' conductivity masses, averaged over each edge's carriers at 300 K", "program": "The DFT code and BoltzTraP2 26.3.1", "known_error": "We have no test on bands as narrow as its holes', whose masses depend strongly on the functional, and whose real carriers often hop as small polarons, while in our tests the electrons' masses of 12 semiconductors were 8% off HSE06's."}, "notes": ["A carrier's mass is the harmonic mean over directions.", "The distance to the next band is the least at one k-point, among the states within 0.1 eV of the edge.", "Coordinates of k are in the reciprocal axes of the conventional cell.", "The remaining notes are on the crystal's structure and ground state.", "The gap of a halide in r²SCAN is typically 25 to 35% too narrow, by our tests."], "structure": {"cell": {"a": 7.031, "b": 7.194, "c": 10.046}, "sites": [["Cs", "4e", 0, 0.25, 0.6246], ["Mg", "4a", 0, 0, 0], ["Al", "4c", 0.25, 0.25, 0.25], ["F", "4e", 0, 0.25, 0.3026], ["F", "4e", 0, 0.25, 0.9242], ["F", "16j", 0.2027, 0.0731, 0.1289]], "relaxed_in": "r²SCAN", "starting_structure": "a calculated one from the Materials Project"}, "values": {"electron_mass_mₑ": 0.49, "electron_masses_by_direction_mₑ": {"along b": 0.49, "along a": 0.5, "along c": 0.5}, "electron_density_of_states_mass_mₑ": 0.49, "effective_density_of_conduction_states_at_300_K_per_cm3": 8.5e+18, "conduction_bottom_at": "Γ", "distance_to_the_next_conduction_band_eV": 1.57, "hole_mass_mₑ": 12, "hole_masses_by_direction_mₑ": {"along b": 5.5, "along c": 29, "along a": 36}, "hole_density_of_states_mass_mₑ": 15, "effective_density_of_valence_states_at_300_K_per_cm3": 1.5e+21, "valence_top_at": "near k = (0.02, 0.58, 0)", "distance_to_the_next_valence_band_eV": 0.0}, "ground_state": {"method": "r²SCAN", "program": "dft", "energy_above_hull_meV_per_atom": 0, "magnetic_order": "none"}, "run_times": {"this_property": ["r²SCAN single point with band energies, 3 runs (18 atoms, 48 k-points): from 8 s (bands at 1 k-point) to 15 s (bands at 38 k-points) on 4 vCPUs (Intel Xeon), summing to 33 s.", "r²SCAN single point with band energies, 4 runs (18 atoms, 48 k-points): from 8 s (bands at 137 k-points) to 13 s (bands at 320 k-points) on 16 vCPUs, summing to 47 s.", "BoltzTraP2, band interpolation and Boltzmann transport (18 atoms, 7 bands, 363 irreducible k-points): 12 s on 4 vCPUs (AMD EPYC).", "Together these used 16 vCPU-minutes."]}}